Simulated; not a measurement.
{"formula": "NaTaS3", "space_group": "C2/c", "property": "relaxed structure and formation energy", "method": {"name": "r²SCAN", "program": "dft", "known_error": "On compounds other than oxides and halides in our tests, it missed measured formation enthalpies by 0.06 eV per atom and volumes by 1.6% on average. Its competing phases and elements may have used any of our builds. Put on one zero, their energies agreed within 0.13 meV per atom in nine of ten, but about one magnetic run in fifty ended in another state."}, "notes": ["A learned potential took the relaxation's first steps, and DFT finished it. No distortion of lower symmetry was looked for, except any that an order of spins or orbitals brings, so the crystal may be unstable against one.", "The values with spin–orbit coupling rest on a further run, with no atom moved. All the others leave it out.", "The hull is built from a list of measured and predicted phases of these elements, in the same method. Most of those were relaxed by a learned potential and then loosely by DFT, which in a few left the potential's cell as it was.", "In our tests the cohesive energies of 22 transition metals missed by 0.4 eV per atom on average, and a compound carries its elements' errors in proportion.", "A label such as Na1 counts that element's sites, in the structure's order.", "The formation energy is relative to bcc Na, bcc Ta and orthorhombic S₈.", "The gap in r²SCAN is typically 20 to 30% too narrow, by our tests."], "structure": {"cell": {"a": 13.45, "b": 10.802, "c": 6.343, "beta": 99}, "sites": [["Na", "4e", 0, 0.1126, 0.25], ["Na", "4e", 0, 0.7255, 0.25], ["Ta", "8f", 0.2446, 0.0787, 0.0294], ["S", "8f", 0.1372, 0.0712, 0.6468], ["S", "8f", 0.1476, 0.2552, 0.1041], ["S", "8f", 0.1481, 0.4351, 0.6442]], "relaxed_in": "r²SCAN", "before_relaxation": {"source": "a calculated one from the Alexandria database", "space_group": "C2/c", "cell": {"a": 13.663, "b": 10.837, "c": 6.391, "beta": 98.95}, "sites": [["Na", "4e", 0, 0.114, 0.25], ["Na", "4e", 0, 0.7192, 0.25], ["Ta", "8f", 0.2427, 0.0781, 0.0292], ["S", "8f", 0.1369, 0.0718, 0.6472], ["S", "8f", 0.1478, 0.256, 0.1008], ["S", "8f", 0.1511, 0.4356, 0.6454]]}}, "values": {"formation_energy_eV_per_atom": -1.209, "energy_above_hull_meV_per_atom": 21, "cohesive_energy_eV_per_atom": 4.79, "band_gap_eV": 1.71, "gap_is_direct": true, "least_direct_gap_eV": 1.71, "density_g_per_cm3": 4.38, "volume_Å3_per_atom": 22.76, "magnetic_order": "none", "formation_energy_with_spin_orbit_eV_per_atom": -1.206, "band_gap_with_spin_orbit_eV": 1.67, "least_direct_gap_with_spin_orbit_eV": 1.7, "dimensions_of_bonding": 3, "is_polar": false, "nearest_neighbours_Å": {"Ta–S": 2.34, "Na–S": 2.76}, "neighbours": {"Na1": "6 S (2 at 2.78, 2 at 2.86 and 2 at 2.91 Å) [NaS₆ octahedron, angles 75 to 113°]", "Na2": "6 S (2 at 2.76, 2 at 2.80 and 2 at 3.01 Å) [NaS₆ octahedron, angles 75 to 107°]", "Ta": "6 S at 2.34 to 2.62 Å [TaS₆ octahedron, uneven bonds, angles 81 to 99°]", "S1": "2 Ta at 2.37 and 2.62 Å and 3 Na (1 at 2.86, 1 at 2.91 and 1 at 3.01 Å)", "S2": "2 Ta at 2.40 and 2.53 Å and 2 Na at 2.76 and 2.78 Å", "S3": "2 Ta at 2.34 and 2.49 Å (96° apart) and 1 Na at 2.80 Å"}, "shortest_distances_of_other_pairs_Å": {"Ta–Ta": 3.6, "Na–Na": 3.62, "Na–Ta": 3.79}, "lowest_mixture_of_other_formulas": [{"formula": "Na3TaS4", "space_group": "Fdd2", "share_of_atoms": 0.48, "formation_energy_eV_per_atom": -1.355, "structure_is_from": "the Materials Project"}, {"formula": "TaS3", "space_group": "C2/m", "share_of_atoms": 0.32, "formation_energy_eV_per_atom": -0.946}, {"formula": "NaTa3S6", "space_group": "P6_3/mcm", "share_of_atoms": 0.2, "formation_energy_eV_per_atom": -1.336, "structure_is_from": "our own calculations"}], "energy_above_that_mixture_meV_per_atom": 12}, "notes_on_the_results": {"notes": ["Through its 6 S, Na1 shares edges with 5 Na and 4 Ta, and corners with 4 Ta. Through its 6 S, Na2 shares edges with 3 Na and 4 Ta, and corners with 4 Ta. Through its 6 S, Ta shares edges with 4 Na and 3 Ta, and corners with 4 Na.", "The crystal lies 21 meV per atom above another structure of this formula, one from our own calculations in space group R-3. That structure has a formation energy of −1.230 eV per atom and 22.6 Å³ per atom, and is listed with 10 atoms in its primitive cell. On its own mesh of k-points, that structure's gap is 1.8 eV in r²SCAN.", "The relaxed crystal is itself among the listed phases, one from Alexandria.", "No moments survive from a start with parallel spins.", "The band gap is direct, at the zone-boundary point k = (0.5, 0.5, −0.5). The conduction bands are as low at a point near k = (0.18, 0.36, −0.48), to within 0.01 eV. Here k is in the reciprocal axes of the conventional cell."]}, "run_times": {"relaxation_and_ground_state": ["The learned potential PET-MAD, first guess at the structure, which DFT may not use (20 atoms): 14 s on 4 vCPUs (AMD EPYC).", "r²SCAN single point, 3 runs (20 atoms): from 6 s (12 k-points) to 27 s (30 k-points, spin-polarised) on 4 vCPUs, summing to 49 s.", "r²SCAN relaxation (20 atoms, 30 k-points, 7 steps): 23 s on 4 vCPUs (AMD EPYC 9R45).", "r²SCAN single point with band energies, 4 runs (20 atoms, 30 k-points): from 23 s (bands at 61 k-points) to 1.7 min (bands at 68 k-points) on 4 vCPUs, summing to 2.9 min.", "r²SCAN+SOC single point with band energies (20 atoms, 12 k-points, bands at 10 k-points): 63 s on 4 vCPUs (Intel Xeon Platinum 8124M).", "Together these used 22 vCPU-minutes."]}}